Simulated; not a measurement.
{"formula": "Mg2MnRh9", "space_group": "P4/mmm", "property": "magnetic ground state among collinear orders", "method": {"name": "r²SCAN", "program": "dft", "known_error": "On metals of V to Ni other than oxides and halides in our tests, it told rightly whether a magnet has a net moment or is an antiferromagnet in 82 of 96, made strong magnets' net moments 14% too large on average, and gave moments to 13 of 22 that have no magnetic order. Its competing phases and elements may have used any of our builds. Put on one zero, their energies agreed within 0.13 meV per atom in nine of ten, but about one magnetic run in fifty ended in another state."}, "notes": ["The moments are spins alone, and a site's is that within a sphere whose radius is about 0.4 of its atom's shortest bond.", "A label such as Rh1 counts that element's sites, in the structure's order.", "The polarisation is averaged over about 0.1 eV.", "Moments that are too large can reverse the polarisation's sign, as they do in iron.", "In our tests r²SCAN made most magnetic metals' net moments too large, a few by over half. A weak moment can be several times too large, and even a large one may not be real."], "caution": "Some of these results are doubtful; see the notes after them.", "structure": {"cell": {"a": 3.821, "c": 11.548}, "sites": [["Mg", "2g", 0, 0, 0.3326], ["Mn", "1a", 0, 0, 0], ["Rh", "1c", 0.5, 0.5, 0], ["Rh", "2e", 0, 0.5, 0.5], ["Rh", "2h", 0.5, 0.5, 0.3308], ["Rh", "4i", 0, 0.5, 0.163]], "relaxed_in": "r²SCAN", "starting_structure": "a calculated one from the Alexandria database"}, "values": {"magnetic_order": "ferromagnetic", "kind_of_order_is_decided_in_this_method": false, "net_moment_μB_per_formula_unit": 3.21, "magnetisation_T": 0.22, "site_moments_μB": {"Mn": 3.77, "Rh1": -0.06, "Rh3": -0.07, "Rh4": -0.1}, "spin_polarisation_at_fermi_level_percent": 28, "list_of_orders": [{"order": "spins opposed in none of the Mn–Mn pairs at 3.82 Å and all at 11.58 Å", "energy_meV_per_magnetic_atom": -9.5}, {"order": "parallel spins", "energy_meV_per_magnetic_atom": 0}, {"order": "spins opposed in half of the Mn–Mn pairs at 3.82 Å and none at 11.58 Å", "energy_meV_per_magnetic_atom": 17.0}, {"order": "spins opposed in half of the Mn–Mn pairs at 3.82 Å and all at 11.58 Å", "energy_meV_per_magnetic_atom": 18.4}, {"order": "spins opposed in all of the Mn–Mn pairs at 3.82 Å and all at 11.58 Å", "energy_meV_per_magnetic_atom": 36}]}, "ground_state": {"method": "r²SCAN", "program": "dft", "energy_above_hull_meV_per_atom": 53}, "notes_on_the_results": {"notes": ["By their coarse meshes of k-points, the list's energies can be several meV off.", "The magnetic order is undecided, since the lowest states are too close to rank with confidence. One of them has opposed spins and no net moment, and the values are for another.", "This is the lowest state found from six collinear starts. The list's distances and energies, per Mn, are from rougher runs with fewer k-points, on the structure relaxed from parallel spins. With the two compared states relaxed and with the full k-points, the best other state lies 2.8 meV per Mn higher. The list leaves out further states, from +37 up."]}}